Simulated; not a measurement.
{"formula": "VPd6Al", "space_group": "P4/mmm", "property": "orbital make-up of the electronic states", "method": {"name": "r²SCAN, with Löwdin's projections of the states", "program": "our DFT code", "known_error": "In our tests on 61 crystals, our DFT code and VASP agreed within 0.05 eV on a centre and 1 point on a share nine times in ten, but another choice of orbitals often changes a share by 10 to 60% of itself, and typically moves a centre by 0.1 eV, or by 0.3 for an early metal's d and 0.7 for a metal's p."}, "notes": ["Our DFT code projects the states on free atoms' orbitals, made orthogonal by Löwdin's method, and our own script averages over energy, so counts and shares are approximate.", "A shell's centre is the mean energy of the middle 80% of its filled states, over all its element's atoms, and its marks are the means around their 10% and 90% points. Its count includes its share of the bonds, so a formally empty shell has one too.", "Energies are from the Fermi level, and states are counted down to −12 eV, or −17 for V 3d and Al 3p. A shell may have gaps between its marks, so its centre is a mean and needn't be a level. Weight in a distant band can pull a mark far out, and the centre too.", "Densities of states are of both spins, and are converged to about 5%, except beside narrow peaks and in dips. Those at the Fermi level are averaged over about 0.1 eV, so beside a steep edge they take in its tail.", "The rest of the states lies in shells that aren't named, such as most elements' outer s, or in no orbital, as between the atoms. Most metals' empty p shells aren't projected on, so their neighbours' counts and shares take in part of that weight.", "The remaining notes are on the crystal's structure and ground state.", "r²SCAN can give a metal moments that are too large, or that the real one lacks, and can choose the wrong order."], "structure": {"cell": {"a": 3.866, "c": 7.754}, "sites": [["V", "1a", 0, 0, 0], ["Pd", "1c", 0.5, 0.5, 0], ["Pd", "1d", 0.5, 0.5, 0.5], ["Pd", "4i", 0, 0.5, 0.2488], ["Al", "1b", 0, 0, 0.5]], "relaxed_in": "r²SCAN", "starting_structure": "a calculated one from the Alexandria database"}, "values": {"filled_shells": {"V 3d": {"electrons_per_atom": 3.6, "centre_eV": -1.99, "lower_mark_eV": -4.7, "upper_mark_eV": -0.2}, "Pd 4d": {"electrons_per_atom": 9.3, "centre_eV": -3.02, "lower_mark_eV": -5.0, "upper_mark_eV": -1.0}, "Al 3p": {"electrons_per_atom": 1.9, "centre_eV": -4.05, "lower_mark_eV": -6.0, "upper_mark_eV": -1.3}}, "states_at_the_fermi_level_per_eV_per_atom": 0.58, "mean_states_per_eV_per_atom_in_ranges_from_the_fermi_level": {"−1.5 to 0 eV": 1.05, "−0.3 to 0 eV": 0.88, "0 to 0.3 eV": 0.34, "0 to 1.5 eV": 0.51}, "shares_at_the_fermi_level_percent": {"Pd 4d": 65, "V 3d": 24, "Al 3p": 2, "the rest": 9}, "states_at_the_fermi_level_per_eV_per_atom_of_its_element": {"V 3d": 1.13, "Pd 4d": 0.51, "Al 3p": 0.092}}, "ground_state": {"method": "r²SCAN", "program": "our DFT code", "energy_above_hull_meV_per_atom": 2, "magnetic_order": "antiferromagnetic"}, "notes_on_the_results": {"notes": ["Within 1.5 eV of the Fermi level the density of states, per eV and atom and averaged over about 0.1 eV, is highest (1.40) at the lower end of that range. Within 1.5 eV of the Fermi level it is lowest (0.29) at +0.20 eV."]}, "run_times": {"this_property": ["Our DFT code, r²SCAN single point with density of states (16 atoms, 7×7×7 k-mesh, 13×13×13 k-mesh for the density of states, spin-polarised): 52 s on 16 vCPUs (AMD EPYC)."]}}